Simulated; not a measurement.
{"formula": "La5Ir2AuIn2", "space_group": "P4/mbm", "property": "electric field gradients and quadrupole couplings", "method": {"name": "r²SCAN", "program": "dft", "known_error": "In our tests on 74 crystals, 83 quadrupole couplings of various elements lay typically 10% from the measured ones, and within 25% four times in five, though small ones can be far off."}, "notes": ["Spin–orbit coupling is left out, which can move the gradients at and beside Ir, Au and In. In our tests it moved some heavy elements' by next to nothing, and Bi's in Bi₂Se₃ by over half."], "caution": "Some of these results are doubtful; see the notes after them.", "structure": {"cell": {"a": 12.187, "c": 3.831}, "sites": [["La", "2c", 0, 0.5, 0.5], ["La", "8j", 0.0686, 0.2051, 0.5], ["Ir", "4g", 0.3594, 0.8594, 0], ["Au", "2a", 0, 0, 0], ["In", "4g", 0.183, 0.683, 0]], "relaxed_in": "r²SCAN", "starting_structure": "a calculated one from the Alexandria database"}, "values": {"sites": null}, "ground_state": {"method": "r²SCAN", "program": "dft", "energy_above_hull_meV_per_atom": 59, "magnetic_order": "none"}, "notes_on_the_results": {"notes": ["The gradients are for atoms at rest. Vzz is the tensor's principal value of largest size, in 10²¹ V/m², and η its asymmetry. C_Q is the size of eQVzz/h, for ¹⁹⁷Au, which has spin 3/2 and Q = +547 mb (Stone, IAEA, INDC(NDS)-0833, 2021). A site's number counts its element's sites in the structure's order. None is given as a value, since a gradient at Au didn't settle.", "The gradient at Au didn't settle, since its Vzz of about +0.27 changes by 0.24 on a coarser mesh of k-points.", "Vzz at other sites: La1 +10.9, La2 +5.95 (with η = 0.84, so of unsure sign), Ir −34.0, In +5.85.", "At another element's site that isn't called unsure, a coarser mesh of k-points may change the gradient by up to a quarter, or by 0.04 × 10²¹ V/m² where it is small."]}, "run_times": {"this_property": ["r²SCAN single point with electric field gradients, 2 runs (20 atoms, 800 eV cutoff): 1.9 min (144 k-points) and 2.3 min (324 k-points) on 16 vCPUs (Intel Xeon)."]}}